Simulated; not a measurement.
{"formula": "AgBiO2", "space_group": "P2_1/m", "property": "band gap under pressure", "method": {"name": "r²SCAN+rVV10, from cells of slightly less and more volume with the shape and atoms relaxed, at 0 K", "program": "dft", "known_error": "In our tests of r²SCAN on nine mostly stiff crystals without moments, the gap's dE/d ln V was on average 1.0 eV from the measured one and its dE/dP 7 meV per GPa, though a soft crystal's error per GPa can be many times that."}, "notes": ["Its molecules, chains or layers are only weakly bound to one another, so the modulus, and any slope per GPa, is rough.", "The slopes leave out spin–orbit coupling, which can change them.", "The remaining notes are on the crystal's structure and ground state.", "r²SCAN+rVV10 puts Cu's and Ag's filled d levels too high, so such a compound's gap is typically 0.8 to 1.5 eV too narrow, and can close."], "caution": "The crystal's structure or ground state is in some doubt; see the notes after the results.", "structure": {"cell": {"a": 6.559, "b": 3.518, "c": 6.711, "beta": 116.16}, "sites": [["Ag", "2e", 0.0282, 0.25, 0.1793], ["Bi", "2e", 0.4337, 0.25, 0.7368], ["O", "2e", 0.3775, 0.25, 0.3051], ["O", "2e", 0.6827, 0.25, 0.0783]], "relaxed_in": "r²SCAN+rVV10", "starting_structure": "a calculated one from the Materials Project"}, "values": {"gap_slope_with_pressure_meV_per_GPa": -44.1, "gap_slope_with_log_volume_eV": 2.25, "least_direct_gap_slope_with_log_volume_eV": 1.6, "hydrostatic_bulk_modulus_GPa": 51.1}, "ground_state": {"method": "r²SCAN+rVV10", "program": "dft", "energy_above_hull_meV_per_atom": 26, "band_gap_eV": 1.46, "band_gap_with_spin_orbit_eV": 1.39, "magnetic_order": "none"}, "notes_on_the_results": {"notes": ["With 2% less and more volume (steps of 0.02 in ln V), and the shape and atoms relaxed, the pressure changes by +1.10 and −0.95 GPa, which is a bulk modulus of 51.1 GPa. Each 1% of volume changes a by 0.19%, b by 0.19% and c by 0.40%, and the angles too.", "The r²SCAN+rVV10 gap changes by −42 meV when squeezed and by +48 meV when stretched, so dE/d ln V is 2.25 eV and dE/dP is −44.1 meV per GPa.", "The least direct gap changes by −31 meV when squeezed and by +33 meV when stretched, so its dE/d ln V is 1.60 eV and its dE/dP is −31.2 meV per GPa.", "The remaining notes are on the crystal's structure and ground state.", "Learned potentials relaxed some other structures of this formula and put them higher, and DFT didn't calculate them, so one may still be lower."]}, "run_times": {"this_property": ["r²SCAN+rVV10 relaxation in a fixed cell, 7 runs (8 atoms, 288 k-points): from 8 s (2 steps) to 19 s (6 steps) on 16 vCPUs (AMD EPYC), summing to 96 s.", "r²SCAN+rVV10 single point with band energies, 3 runs (8 atoms, 64 k-points): from 10 s (bands at 80 k-points) to 12 s (bands at 81 k-points) on 4 vCPUs (AMD EPYC), summing to 34 s.", "Together these used 28 vCPU-minutes."]}}